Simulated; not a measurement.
{"formula": "NbZnGa", "space_group": "Amm2", "property": "optical response and colour of a metal", "method": {"name": "r²SCAN", "program": "dft", "known_error": "In our tests on 21 metals, its reflectance near 633 nm missed the measured one by 4 percentage points in the median, but by 19 to 28 in copper, TiN and AuAl₂, and in an earlier test by 38 in VN."}, "notes": ["The spectrum is that of independent particles, without local fields or spin–orbit coupling. The free electrons' damping isn't calculated, but taken as 0.1 eV. The transitions between bands are smeared by 0.1 eV, and their lifetimes, which would smooth peaks and dips, are left out.", "A reflectance is a flat surface's at normal incidence, and the colour is that of its mirror reflection in daylight. They and ε are means over polarisations. The film is free-standing and has that mean ε, and the sunlight is AM1.5G. The sphere is far smaller than the wavelength, and a value for a range is a mean over photon energy.", "The lowest plasmon is taken as the first energy at which ε₁ rises through zero with an ε₂ under 2, or under 5 if that zero is sharp. The strongest peak of energy loss can lie far higher. Over 8 eV ε₁ often grazes zero, so the plasmon can be many eV wide, and another zero could have counted. Its energy hasn't been tested against measurement."], "structure": {"cell": {"a": 8.325, "b": 5.025, "c": 8.61}, "sites": [["Nb", "4c", 0.1888, 0, 0], ["Nb", "4c", 0.3164, 0, 0.3297], ["Zn", "2a", 0, 0, 0.493], ["Zn", "2b", 0.5, 0, 0.8315], ["Zn", "4d", 0, 0.2392, 0.2526], ["Ga", "4c", 0.2418, 0, 0.668], ["Ga", "4e", 0.5, 0.2426, 0.075]], "relaxed_in": "r²SCAN", "starting_structure": "a guess, made by putting other elements into another crystal's structure, and relaxing or resizing it with learned potentials"}, "values": {"unscreened_plasma_energy_of_free_electrons_eV": 2.7, "least_unscreened_plasma_energy_over_polarisations_eV": 2.4, "polarisation_of_plasmon_and_onset": "along a", "lowest_plasmon_eV": 16.61, "interband_onset_eV": null, "reflectance_percent": {"450 nm": 49, "550 nm": 56, "633 nm": 53, "650 nm": 52}, "permittivity_at_633_nm": {"ε1": 7.8, "ε2": 24}, "interband_ε2": {"0.5 eV": 52, "0.75 eV": 42, "1 eV": 39, "1.25 eV": 30, "1.5 eV": 26, "2 eV": 24, "3 eV": 17, "5 eV": 15}, "colour_CIELAB": {"L*": 79, "a*": -3, "b*": 5, "C*": 6}, "sunlight_absorbed_by_an_opaque_piece_percent": 45, "daylight_through_a_10_nm_film_percent": 18, "width_of_hyperbolic_range_eV": 0.0, "absorption_of_a_small_sphere_in_water_um2_per_um3": {"400 to 700 nm": 12, "700 to 1350 nm": 4.3}, "mean_interband_ε2_from_800_to_2500_nm": 37}, "ground_state": {"method": "r²SCAN", "program": "dft", "energy_above_hull_meV_per_atom": 15, "magnetic_order": "none"}, "notes_on_the_results": {"notes": ["The free electrons' plasma energy is 2.70 eV (3.2 along a, 2.4 along b and 2.4 along c). The plasmon is given for light polarised along a, where the crystal conducts best. That polarisation's ε₁ first rises through zero at 0.63 eV, but with an ε₂ of 48 that is too damped to count as a plasmon. The lowest zero that is sharp, or has little loss, is the plasmon at 16.61 eV.", "For light polarised along a, the ε₂ of the transitions between bands is already over 1 at 0.3 eV, the lowest energy that is looked at, so no onset is given. A clear window, in which it stays under 1 just above the plasmon, is looked for only where the plasmon lies under 5 eV.", "At 633 nm, depending on the polarisation, it reflects 58% along a, 50% along b and 50% along c, a contrast of 8 points.", "The absorption of a small sphere of it in water has no strong, clear peak between 0.5 and 5 eV, but rises to 32 μm² per μm³ by 5 eV. The sphere's plasmon needs ε₁ near −3.5 and a small ε₂.", "From 0.32 eV to 0.62 eV, ε₁ is negative for one polarisation and positive for another, and that is the widest of several such stretches. But to count as hyperbolic it has to be larger in size than ε₂ in both, and no such range is 0.05 eV wide. Within that stretch it comes nearest at 0.39 eV, where ε is −25 + 86i along a, 16 + 52i along b and 18 + 57i along c."]}, "run_times": {"this_property": ["r²SCAN single point with independent-particle optics (12 atoms, 336 k-points, 168-point k-mesh for the optics, 152 bands, k·p interpolation between the k-points): 2.7 min on 4 vCPUs (Intel Xeon)."]}}